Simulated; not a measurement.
{"formula": "InGa7N8", "space_group": "Cm", "property": "effective masses", "method": {"name": "r²SCAN without spin–orbit coupling or phonons, as the bare bands' conductivity masses, averaged over each edge's carriers at 300 K", "program": "The DFT code and BoltzTraP2 26.3.1", "known_error": "In our tests against HSE06 with spin–orbit coupling, r²SCAN's mean masses were 8% off for the electrons of 12 semiconductors and 13% off for the holes of nine, which were mostly too light."}, "notes": ["A carrier's mass is the harmonic mean over directions.", "The distance to the next band is the least at one k-point, among the states within 0.1 eV of the edge.", "The calculated cell is nearly 4 copies of a smaller one. That folds the bands, so the next band can be the same one, brought from another wavevector.", "The remaining notes are on the crystal's structure and ground state.", "The gap in r²SCAN is typically 20 to 30% too narrow, by our tests."], "values": {"electron_mass_mₑ": 0.17, "electron_masses_by_direction_mₑ": {"at 2° from a": 0.16, "at 2° from the normal to the ab plane": 0.18, "along b": 0.18}, "electron_density_of_states_mass_mₑ": 0.17, "effective_density_of_conduction_states_at_300_K_per_cm3": 1.7e+18, "distance_to_the_next_conduction_band_eV": 2.46, "hole_mass_mₑ": 1.6, "hole_masses_by_direction_mₑ": {"along b": 1.4, "at 2° from the normal to the ab plane": 1.5, "at 2° from a": 2.0}, "hole_density_of_states_mass_mₑ": 2.4, "effective_density_of_valence_states_at_300_K_per_cm3": 9.3e+19, "distance_to_the_next_valence_band_eV": 0.0}, "structure": {"cell": {"a": 10.509, "b": 6.455, "c": 7.669, "beta": 133.15}, "sites": [["In", "2a", 0, 0, 0], ["Ga", "2a", 0.0865, 0, 0.6668], ["Ga", "2a", 0.501, 0, 0.0054], ["Ga", "2a", 0.578, 0, 0.6665], ["Ga", "4b", 0.2498, 0.2524, 0.5026], ["Ga", "4b", 0.3363, 0.2496, 0.1729], ["N", "2a", 0.2018, 0, 0.0009], ["N", "2a", 0.2747, 0, 0.6686], ["N", "2a", 0.69, 0, 0.0039], ["N", "2a", 0.7544, 0, 0.6489], ["N", "4b", 0.0246, 0.2636, 0.1807], ["N", "4b", 0.4376, 0.2522, 0.5038]], "relaxed_in": "r²SCAN", "starting_structure": "an ordered model of a disordered alloy, made by putting other elements into a structure from the Materials Project or the Crystallography Open Database and relaxing it with the learned potential PET-OMat"}, "ground_state": {"method": "r²SCAN", "program": "dft", "energy_above_hull_meV_per_atom": 30, "magnetic_order": "none"}, "run_times": {"this_property": ["r²SCAN single point with band energies, 5 runs (16 atoms, 45 k-points): from 9 s (bands at 78 k-points) to 23 s (bands at 320 k-points) on 16 vCPUs (AMD EPYC), summing to 87 s.", "BoltzTraP2, band interpolation and Boltzmann transport (16 atoms, 4 bands, 590 irreducible k-points): 7 s on 4 vCPUs (AMD EPYC).", "Together these used 24 vCPU-minutes."]}}